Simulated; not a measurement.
{"formula": "Tl2TcBr5Cl", "space_group": "I4mm", "property": "band gap", "method": {"name": "HSE06, without phonons or spin–orbit coupling", "program": "dft", "known_error": "In our one test on a magnet of a 4d or 5d metal HSE06's gap was about 2 eV wider than the measured one, and in 44 magnetic insulators of 3d metals it missed by 0.7 eV on average."}, "notes": ["Whether the gap is direct is judged in the zone of the magnetic cell, which is twice as large as the crystal's primitive cell and folds its bands.", "Spin–orbit coupling, which is left out, may change this gap.", "The remaining notes are on the crystal's structure and ground state.", "r²SCAN+rVV10 can choose the wrong magnetic order, or give one to a crystal that really has none."], "structure": {"cell": {"a": 7.239, "c": 9.978}, "sites": [["Tl", "4b", 0, 0.5, 0], ["Tc", "2a", 0, 0, 0.2525], ["Br", "2a", 0, 0, 0.0025], ["Br", "8c", 0.2451, 0.2451, 0.2505], ["Cl", "2a", 0, 0, 0.4886]], "relaxed_in": "r²SCAN+rVV10", "starting_structure": "a calculated one from the Alexandria database"}, "values": {"band_gap_eV": 2.45, "gap_type": "direct", "least_direct_gap_eV": 2.45, "band_gap_with_spin_orbit_eV": null}, "ground_state": {"method": "r²SCAN+rVV10", "program": "dft", "energy_above_hull_meV_per_atom": 2, "band_gap_eV": 1.62, "band_gap_with_spin_orbit_eV": 1.56, "magnetic_order": "antiferromagnetic"}, "notes_on_the_results": {"notes": ["HSE06 with spin–orbit coupling isn't set up here for magnets. The change that the coupling makes in r²SCAN+rVV10 would leave a gap of 2.38 eV, but what it does to this partly filled shell there needn't hold in HSE06."]}, "run_times": {"this_property": ["HSE06 single point with band energies (18 atoms, 3×3×3 k-mesh, bands at 5 k-points, spin-polarised): 64 s on 16 vCPUs (Intel Xeon)."]}}